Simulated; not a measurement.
{"material": "amorphous Al₆₇Li₂₀Ti₁₃ oxide", "nominal_atomic_percent": {"Al": 28.33, "Li": 8.46, "O": 57.72, "Ti": 5.5}, "how_its_cells_were_made": "The learned potential PET-MAD-S 1.6 cooled 6 melts of about 100 atoms (starting temperature 3300 to 3700 K) at 91 to 100 K/ps, with its pressure corrected to DFT's, to 45% of their starting temperature, and then to 300 K in a few ps. VASP, in r²SCAN+rVV10 without spin, then relaxed each glass's atoms and volume at 0 K. Springs kept the hot anions from pairing. So fast a quench leaves more disorder than a real glass has, and the composition may really crystallise or unmix.", "cell": "Number 6 of 6. One cell's values scatter about the glass's.", "atoms_in_the_cell": {"Al": 29, "Li": 9, "O": 58, "Ti": 5}, "structure": {"method": "A learned potential's quench, last relaxed in r²SCAN+rVV10 by our DFT code.", "cubic_cell_side_angstrom": 10.308, "positions_angstrom": {"Al": [[9.24, 5.47, 7.29], [10.13, 8.01, 5.95], [4.54, 7.43, 7.59], [10.12, 6.53, 1.4], [8.82, 7.75, 9.13], [0.24, 2.66, 7.75], [6.7, 5.33, 8.99], [7.22, 7.03, 1.42], [5.62, 10.24, 6.59], [3.58, 9.43, 1.41], [4.92, 2.24, 5.05], [3.13, 1.74, 7.66], [5.49, 4.49, 1.01], [1.63, 6.27, 3.66], [3.38, 9.27, 9.04], [0.75, 0.21, 2.58], [7.26, 7.37, 6.42], [0.31, 9.28, 0.3], [2.48, 7.06, 0.28], [8.74, 6.17, 4.02], [4.51, 6.77, 2.58], [3.59, 5.14, 5.75], [3.44, 4.48, 8.96], [2.81, 8.13, 5.11], [1.03, 4.22, 0.31], [1.14, 0.51, 5.61], [3.58, 0.31, 3.86], [7.44, 2.15, 7.87], [8.89, 10.12, 7.6]], "Li": [[8.27, 4.0, 0.3], [5.05, 1.86, 10.12], [8.92, 8.86, 3.28], [3.16, 3.64, 2.98], [9.36, 3.97, 2.64], [0.79, 4.21, 5.19], [7.82, 1.26, 5.08], [1.79, 6.27, 7.82], [9.53, 1.6, 10.28]], "O": [[4.65, 9.21, 7.65], [4.54, 5.07, 2.31], [7.59, 10.23, 3.67], [6.93, 5.48, 0.64], [3.92, 7.56, 1.17], [7.61, 2.94, 6.23], [3.52, 2.05, 4.04], [2.43, 4.9, 4.49], [3.22, 7.46, 8.79], [2.12, 8.9, 0.16], [4.66, 1.65, 6.8], [10.18, 4.1, 6.89], [5.06, 4.15, 5.43], [3.42, 2.74, 9.13], [0.07, 6.83, 7.2], [0.7, 2.96, 9.41], [4.97, 4.92, 9.63], [2.38, 9.9, 2.74], [0.74, 0.79, 0.81], [4.75, 9.69, 2.78], [6.16, 7.48, 2.78], [2.68, 9.88, 5.36], [4.75, 9.49, 10.2], [6.1, 8.42, 5.61], [10.23, 7.47, 10.22], [3.01, 4.69, 7.32], [1.55, 1.88, 6.74], [3.58, 0.98, 0.98], [6.05, 6.57, 7.71], [6.45, 2.46, 4.02], [8.4, 6.01, 8.75], [3.63, 6.94, 6.18], [6.89, 0.22, 1.3], [1.15, 7.65, 4.84], [0.01, 5.44, 3.84], [1.51, 6.56, 1.86], [0.4, 0.97, 4.11], [2.08, 3.24, 1.32], [7.27, 3.66, 8.79], [3.33, 7.26, 3.72], [10.26, 9.74, 6.43], [6.58, 1.01, 9.06], [8.21, 8.38, 7.53], [7.74, 4.77, 3.61], [5.88, 2.82, 1.22], [8.7, 6.96, 2.35], [2.55, 0.44, 8.69], [8.56, 2.45, 1.71], [9.88, 4.84, 0.96], [7.32, 0.45, 6.78], [2.15, 5.39, 9.85], [8.68, 7.72, 4.94], [7.39, 8.06, 10.29], [9.19, 1.58, 8.01], [9.39, 9.61, 9.3], [7.91, 5.68, 6.03], [5.21, 0.31, 4.9], [10.12, 9.17, 2.0]], "Ti": [[6.53, 9.82, 10.07], [2.26, 1.77, 0.2], [6.93, 4.1, 5.1], [6.19, 9.21, 3.86], [7.02, 1.83, 2.25]]}}, "density": {"method": "The volume that VASP's r²SCAN+rVV10 gave after the learned potential's quench.", "known_error": "It was 4% from the measured density (root mean square) in 45 oxide glasses and dense films.", "g_per_cm3": 3.05}, "thermal_conductivity": {"method": "Calculated by the harmonic theory of Allen and Feldman, in r²SCAN+rVV10 without spin, by our plane-wave PAW DFT code. That relaxed the cell's atoms again at its volume, to 0.003 eV/Å, and found its force constants by perturbation theory, at 500 eV and Γ. They were interpolated to 4×4×4 wavevectors, with the long-ranged forces of the Born charges. A mode's diffusivity sums its couplings to the others by the heat flux, and we gave that sum's delta function a Gaussian's standard deviation of 1.4 meV, which is four spacings of the lower half of the modes. The modes have Bose–Einstein statistics, and the structure is frozen at every temperature. Anharmonicity, the long free paths of sound waves, any electrons' heat and a film's interfaces are left out.", "known_error": "It usually reads low, and it failed its check on films. For about 55 bulk oxide glasses at room temperature, it gave a median 0.8 of the measured value, and 0.65 to 1.1 for eight in ten. About a quarter of those were measured as diffusivities, which we multiplied by our own heat capacities. For 19 oxide and nitride films the median was 0.8 too, but that range was 0.5 to 1.6, and it predicted the changes between one laboratory's films no better than assuming none. In–Zn and In–Ga–Zn oxides read 0.45 to 0.75, and no oxide of Hf or Zr could be checked. Other temperatures are nearly unchecked, and the cold values can be much lower still, as Si₃N₄'s was at 100 K.", "at_300_k_w_per_m_k": 1.4, "along_x_y_and_z_at_300_k_w_per_m_k": [1.31, 1.48, 1.39], "by_temperature_w_per_m_k": {"100 K": 0.545, "150 K": 0.859, "200 K": 1.1, "250 K": 1.27, "300 K": 1.4, "400 K": 1.56, "500 K": 1.65, "600 K": 1.71}}, "dielectric_response": {"method": "Perturbation theory in r²SCAN+rVV10 by our DFT code, on a shifted 2×2×2 mesh, with the ions' part from the harmonic modes at Γ. One soft mode can dominate that part in a cell.", "known_error": "These weren't themselves checked against measurements. In 356 oxide cells both constants were a median 2% above those of a method in VASP, whose static constant erred by about 25% against measured oxides. That one was 1.6 to 1.8 times too high for five of nine films with much La or Zr, and only 0.4 to 0.6 of the four highest measured constants, those of Nb₂O₅, SrTa₂O₆, LaLuO₃ and a bismuth borate.", "electronic_dielectric_constant": 3.02, "static_dielectric_constant": 10.1, "mean_born_charges_e": {"Al": 2.78, "Li": 1.09, "O": -1.89, "Ti": 3.88}}, "run_times": ["r²SCAN+rVV10 relaxation, perturbation theory with a field and Allen–Feldman sums in our DFT code (101 atoms): 324 s on 16 vCPUs (AMD EPYC)."]}